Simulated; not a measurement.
{"formula": "SrIrF6·2H2O", "space_group": "P2_1/c", "property": "a calculation that gave no result", "of": {"calculation": "magnetocrystalline anisotropy", "settings": {"functional": "r2SCAN", "self-consistent": false}}, "method": {"name": "magnetocrystalline anisotropy, for the crystal as relaxed in r²SCAN", "program": "dft"}, "notes": ["The remaining notes are on the crystal's structure and ground state.", "The magnetic orders were compared without spin–orbit coupling, which is strong on Ir, and can change which is lowest.", "r²SCAN can choose the wrong magnetic order, or give one to a crystal that really has none."], "caution": "The crystal's structure or ground state is in some doubt; see the notes after the results.", "structure": {"cell": {"a": 6.024, "b": 9.692, "c": 11.803, "beta": 110.34}, "sites": [["Sr", "4e", 0.2362, 0.178, 0.0521], ["Ir", "4e", 0.1349, 0.5387, 0.2286], ["O", "4e", 0.192, 0.5878, 0.5888], ["O", "4e", 0.4336, 0.7023, 0.0109], ["H", "4e", 0.2128, 0.601, 0.6741], ["H", "4e", 0.2974, 0.6538, 0.5704], ["H", "4e", 0.3227, 0.6502, 0.9438], ["H", "4e", 0.5311, 0.1444, 0.4183], ["F", "4e", 0.0111, 0.1637, 0.1912], ["F", "4e", -0.0145, 0.6318, 0.0785], ["F", "4e", 0.1591, 0.5716, 0.8089], ["F", "4e", 0.2897, 0.0504, 0.8825], ["F", "4e", 0.2876, 0.0889, 0.6553], ["F", "4e", 0.4232, 0.6544, 0.2613]], "relaxed_in": "r²SCAN", "starting_structure": "a measured one from the Crystallography Open Database"}, "ground_state": {"method": "r²SCAN", "program": "dft", "energy_above_hull_meV_per_atom": 96, "magnetic_order": "ferromagnetic", "kind_of_order_is_decided_in_this_method": false}, "notes_on_the_results": {"notes": ["The anisotropy is not settled, since second variation couldn't be solved, and self-consistent runs alone aren't made for an order of so low a symmetry. The finest k-mesh has 30 points, with a smearing of 0.05 eV.", "The remaining notes are on the crystal's structure and ground state.", "Learned potentials relaxed some other structures of this formula and put them higher, and DFT didn't calculate them, so one may still be lower.", "The magnetic order is undecided, since the lowest states are too close to rank with confidence.", "Without a U, the gap in r²SCAN of a compound with moments on an open d shell can be several times too narrow."]}, "run_times": {"this_calculation": ["r²SCAN single point with force-theorem magnetic anisotropy, stopped by an error (56 atoms, 30 k-points, spin-polarised): 2.5 min on 16 vCPUs (AMD EPYC).", "r²SCAN single point (56 atoms, 30 k-points, spin-polarised): 76 s on 16 vCPUs (AMD EPYC).", "pymatgen, Ewald sums of magnetic dipoles: 1 s on 4 vCPUs (AMD EPYC).", "Together these used 61 vCPU-minutes."]}}